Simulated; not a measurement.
{"formula": "Ba2YTaO6", "space_group": "Fm-3m", "property": "point defect", "of": {"defect": "Ti on Ta's site"}, "method": {"name": "r²SCAN supercell at one k-point, searched from several starting structures in PBEsol, corrected for its size, and set against HSE06's band edges", "program": "VASP 6.6.1, with our DFT code for the band edges and the permittivity, and pydefect 0.10.1 for the correction", "known_error": "Twenty-four acceptors' levels were 0.26 eV from measured ones on average, and mostly too deep, and localised holes were up to 0.8 eV too deep; formation energies were 0.5 eV off for Schottky and Frenkel pairs, nearly all in halides, and a like calculation of neutral oxygen vacancies was 0.8 eV off."}, "notes": ["The remaining notes are on the crystal's structure and ground state.", "In a wide-gap oxide of Ti, V, Nb, Ta, Mo or W, the gap in r²SCAN is typically 0 to 15% below the measured edge of absorption, by our tests."], "caution": "Some of these results are doubtful; see the notes after them.", "values": {"host_band_gap_eV": 4.96, "stable_charges": [1, 0, -1, -2], "transition_levels": [{"charges": "+1/0", "above_valence_band_eV": 0.82, "below_conduction_band_eV": 4.14}, {"charges": "0/-1", "above_valence_band_eV": 0.93, "below_conduction_band_eV": 4.04, "kind": "hole localised at the defect"}, {"charges": "-1/-2", "above_valence_band_eV": 4.86, "below_conduction_band_eV": 0.1}], "formation_energy_with_fermi_level_at_valence_band_top_eV": {"+2": 0.42, "+1": 0.23, "0": 1.05, "-1": 1.98, "-2": 6.84}, "formation_energy_with_fermi_level_in_mid_gap_eV": -0.5, "growth_for_these_energies": {"favours_the_defect": "most", "chemical_potentials_from_elements_at_0_K_eV": {"Ti": -9.14, "Ta": -10.67}, "in_equilibrium_with": ["O₂ gas at 1000 K and 1 bar", "solid Y₂O₃ from the Materials Project", "solid Ba₂TiO₄ from the Materials Project"]}, "unpaired_electrons": {"+1": 0, "0": 1, "-1": 0, "-2": 1}, "capture_of_a_carrier": {"charge_before": 0, "captures": "electron", "zero_phonon_line_eV": 4.04, "relaxation_energy_eV": 1.26, "mean_phonon_energy_meV": 54, "huang_rhys_factor": 23.5, "classical_barrier_to_nonradiative_capture_eV": 1.52, "emission_peak_if_radiative_eV": 2.77, "emission_width_at_300_K_eV": 0.7}}, "structure": {"cell": {"a": 8.458}, "sites": [["Ba", "8c", 0.25, 0.25, 0.25], ["Y", "4a", 0, 0, 0], ["Ta", "4b", 0.5, 0.5, 0.5], ["O", "24e", 0.2643, 0, 0]], "relaxed_in": "r²SCAN", "starting_structure": "a calculated one from the Materials Project"}, "ground_state": {"method": "r²SCAN", "program": "our DFT code", "energy_above_hull_meV_per_atom": 0, "magnetic_order": "none"}, "notes_on_the_results": {"notes": ["The perfect crystal gains by a distortion that a defect or a carrier set off in another calculation, so it is probably unstable at 0 K, and these numbers are for the undistorted form.", "Charges from +3 to −2 were calculated, in a supercell of 60 atoms whose images lie 10.4 Å apart. There, at one mean-value k-point, away from Γ, VASP relaxed 18 defect structures with PBEsol, and then, with r²SCAN, the best at each charge that the defect held. A relaxation stops, often at its first step in the second functional, once it is predicted to gain under 4 meV more in the first or 8 meV in the second, and that gain is counted. One that runs out of steps may have up to 50 meV left. The size correction (after Kumagai and Oba) uses a static permittivity of 44.", "Aligned by the mean electrostatic potential, HSE06's valence-band top lies 0.72 eV below r²SCAN's, and its conduction-band bottom 0.28 eV above r²SCAN's, whose gap is 3.96 eV with the supercell's settings. These values leave out spin–orbit coupling, which narrows the ground state's gap by 0.07 eV. Unless it is said below, a deep level stays put while those edges move, so its depth changes by that edge's shift.", "At the level (0/−1) the hole is localised on a pair of O that were 2.82 Å apart. Its energy is taken from the orbital that it empties, in the distorted cell with that orbital filled, since r²SCAN would spread it out, and moves with the valence-band top from r²SCAN to HSE06.", "At a charge of −1, it has 6 O at 1.99 Å, where Ta had 6 O at 1.99 Å. At a charge of −2, with one unpaired electron and 70% of the atoms' spin on one Ti, it has 6 O at 2.03 to 2.06 Å, where Ta had 6 O at 1.99 Å. At a charge of +1, it has 6 O at 1.85 to 2.11 Å, where Ta had 6 O at 1.99 Å, and 2 O atoms have moved 0.7 Å off their sites, and two O have formed a bond of 1.51 Å. At a charge of 0 the defect has the localised hole. It is shared by two O, which close from 2.82 to 2.42 Å and hold 41% of its orbital each.", "At a charge of 0 the defect can capture an electron from the conduction-band bottom, which frees 4.04 eV. The atoms then move, by 3.2 amu^½ Å in mass-weighted distance, and give 1.26 eV to phonons, so the emission peaks at 2.77 eV. Of that relaxation, 0.39 eV is the correction for the cell's size, mostly for the ions' polarisation beyond it. The motion and its forces are only those within the cell. By the forces that set off that motion, the phonons' mean energy is 54 meV, and so the Huang–Rhys factor is 23. That makes the band 0.61 eV wide at half its height in the cold, and 0.70 eV at 300 K. The two states' parabolas cross 1.5 eV up, which is the classical barrier to capture without light. Any error in HSE06's gap passes into these energies. Stiff modes rule the phonons' mean energy, so the Huang–Rhys factor is a lower bound. This isn't the light of a transition within Ti's own d or f shells, which wasn't calculated. In our tests in GaN, this method's emission peaks were 0.15 to 0.9 eV too low.", "Where Ti has a partly filled d or f shell, its levels are less sure, since r²SCAN misplaces such a shell. That near the conduction-band bottom, and at so high a charge, (−1/−2) may not lie in the gap at all, given the error of the correction for the cell's size.", "By this method a hole also traps itself in the perfect crystal, by 0.47 eV, so no more than the rest of its depth binds it to the defect.", "O₂ is taken as no richer than at 1000 K and 1 bar, and all else is at 0 K. With the Fermi level less than 2.99 eV below the conduction-band bottom its energy is below zero, so it would form until it had pushed the Fermi level back.", "At a charge of +2, where it isn't stable, the last carriers may be the band's own, which only so small a cell holds near the defect. The level (−1/−2) lies inside r²SCAN's own conduction band, and would leave the gap if it moved with that edge to HSE06's. The charge 0 is stable by only 0.05 eV, which is within this method's error, so it may not be stable at all. This Ti has no valence electron left to give once the defect's charge is −1, so at +1 the further holes are on the host's atoms. Only the nearest neighbours are listed, so longer bonds may be left out. In such a compound of Ta, HSE06's gap may be too wide as well as too narrow, and the levels' depths err with it. The edges' error also passes into the formation energies of charged states, and of those with a shallow or localised carrier.", "Another form of this crystal is 1 meV per atom lower, so this one may be unstable to a distortion that this supercell can't hold."]}, "run_times": {"this_property": ["Our DFT code, HSE06 single point (10 atoms, 4×4×4 k-mesh): 15 s on 16 vCPUs (AMD EPYC).", "Our DFT code, r²SCAN single point with band energies (10 atoms, 5×5×5 k-mesh, bands at 4 k-points): 6 s on 4 vCPUs (AMD EPYC).", "Our DFT code, r²SCAN DFPT Γ-point phonons, permittivity and Born charges with their ground state (10 atoms, 4×4×4 k-mesh, further k-points of its own for the field's response): 40 s on 4 vCPUs (Intel Xeon).", "pydefect, finite-size charge corrections, 25 runs: 2 to 3 s each on 4 vCPUs, summing to 52 s.", "Its runs, timed or not, include those on the perfect crystal, and any on an element, but not those behind its hull of competing phases."]}}